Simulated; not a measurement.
{"formula": "La2CuMnO6", "space_group": "C2/m", "property": "magnetic ordering temperature, exchange couplings and magnons", "method": {"name": "r²SCAN+U (U = 3 eV on Cu and 1.7 eV on Mn) fit to collinear orders' energies, with a classical Monte Carlo", "program": "The DFT code and UppASD 6.0.2", "known_error": "On oxides and fluorides with a U it was mostly too low, and came within a quarter of the measured ordering temperature for 7 of 9 in our first test but only 1 of 11 in a second, where it gave 0.1 to 2 times the measured one, and it was far too high for a ferromagnetic iodide."}, "notes": ["The couplings are from the energies of collinear orders, with the relaxed crystal held. 21 runs were made, in cells of up to 40 atoms. The k-meshes have 24 to 36 points.", "The magnons are from linear spin-wave theory without anisotropy.", "Without a U, this fit gave KCuF₃ five times its measured temperature, so with spins on Cu its temperatures may be far too high.", "The Curie–Weiss temperature is much rougher than an ordering temperature, and can have the wrong sign where couplings compete.", "A coupling's neighbours are the number of such pairs that an atom of its first site has, on average.", "With a U the couplings and magnons may still be too strong. Classical spins order too low, which can hide that in the temperature.", "The remaining notes are on the crystal's structure and ground state.", "In our tests on ten oxides and oxychlorides of divalent Cu, the gap in r²SCAN with a U missed measured ones by 0.4 eV on average, and was from 1.0 too narrow to 0.4 too wide.", "r²SCAN+U can choose the wrong magnetic order, or give one to a crystal that really has none.", "Where Cu is beyond divalent, the gap and the moments can be false: r²SCAN with a U gave both to LaCuO₃, whose films are paramagnetic metals (Wang et al., arXiv:2504.07369, 2025).", "With a U, an order of the d orbitals can distort a crystal far more than it really does."], "values": {"neel_temperature_K": 89, "mean_field_temperature_K": 164, "curie_weiss_temperature_K": 76, "model_keeps_the_order": true, "magnon_bandwidth_meV": 132, "fastest_magnon_speed_km_per_s": 3.6, "slowest_magnon_speed_km_per_s": 2.8, "mean_spins_with_what_they_induce_μB": {"Cu": 1.0, "Mn": 3.0}, "chief_couplings": [{"pair": "Cu–Mn", "distance_Å": 3.82, "neighbours": 4, "spins": "parallel", "J_meV": 11.7}, {"pair": "Cu–Mn", "distance_Å": 4.04, "neighbours": 2, "spins": "opposed", "J_meV": -2.3}, {"pair": "Cu–Cu", "distance_Å": 5.37, "neighbours": 2, "spins": "parallel", "J_meV": 0.7}, {"pair": "Cu–Cu", "distance_Å": 5.44, "neighbours": 2, "spins": "parallel", "J_meV": -0.7}, {"pair": "Cu–Cu", "distance_Å": 7.65, "neighbours": 4, "spins": "parallel", "J_meV": -3.3}, {"pair": "Mn–Mn", "distance_Å": 5.37, "neighbours": 2, "spins": "parallel", "J_meV": -1.5}, {"pair": "Mn–Mn", "distance_Å": 5.44, "neighbours": 2, "spins": "parallel", "J_meV": -1.0}]}, "structure": {"cell": {"a": 9.734, "b": 5.372, "c": 5.44, "beta": 123.82}, "sites": [["La", "4i", 0.251, 0, 0.76], ["Cu", "2a", 0, 0, 0], ["Mn", "2d", 0, 0.5, 0.5], ["O", "4i", 0.2715, 0, 0.3453], ["O", "8j", 0.0423, 0.253, 0.7875]], "relaxed_in": "r²SCAN+U (U = 3 eV on Cu and 1.7 eV on Mn)", "starting_structure": "a calculated one from the Alexandria database"}, "ground_state": {"method": "r²SCAN+U", "program": "dft", "energy_above_hull_meV_per_atom": 0, "magnetic_order": "antiferromagnetic"}, "notes_on_the_results": {"notes": ["They are fitted to E = −Σ J e·e over pairs of unit vectors, so a positive J favours parallel spins. There are 14 couplings, out to 7.6 Å, which take in those of longer bonds. Of the couplings, 7 are too small to tell from none, and taken as none. The fit has no separate term for one bond within that reach. The fit misses the energies by 0.19 meV per spin, where those energies span 51 meV per spin.", "All of one atom's couplings add up to: Cu +38.0, Mn +46.4 meV. In such a sum each counts as positive where it favours this order. In the model, parallel spins lie 4.6 meV per spin above this order, with the structure held.", "In the model this order is stable against every small turn, so no spiral, canting or other order lies lower.", "With the same couplings, quantum spins that all had one S would have mean-field and Curie–Weiss temperatures (S + 1)/S times as large as these classical ones. But the model's moments differ in size, and if the real spins do too, no such factor holds.", "The remaining notes are on the crystal's structure and ground state.", "The crystal's relaxation began in space group R-3 with 10 atoms in the primitive cell, and didn't keep that symmetry."]}, "run_times": {"this_property": ["r²SCAN+U single point, 21 runs (spin-polarised): from 10 s (20 atoms, 36 k-points) to 44 s (40 atoms, 24 k-points) on 16 vCPUs (AMD EPYC), summing to 8.4 min.", "UppASD, classical Heisenberg Monte Carlo temperature scan with the model's ground state and spin waves (4 spins and 24 couplings per cell, supercells of some thousands of spins): 51 s on 16 vCPUs (AMD EPYC).", "Together these used 2.5 vCPU-hours."]}}